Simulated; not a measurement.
{"formula": "ZrTa5Nb4", "space_group": "P4/mmm", "property": "electric field gradients and quadrupole couplings", "method": {"name": "r²SCAN", "program": "dft", "known_error": "In our tests on 74 crystals, 83 quadrupole couplings of various elements lay typically 10% from the measured ones, and within 25% four times in five, though small ones can be far off."}, "notes": ["The gradients are for atoms at rest. Vzz is the tensor's principal value of largest size. A coupling is the size of eQVzz/h, for the isotope's tabulated quadrupole moment Q (Stone, IAEA, INDC(NDS)-0833, 2021). A site's number counts its element's sites in the structure's order.", "Spin–orbit coupling is left out, which can move the gradients at and beside Ta. In our tests it moved some heavy elements' by next to nothing, and Bi's in Bi₂Se₃ by over half."], "caution": "Some of these results are doubtful; see the notes after them.", "structure": {"cell": {"a": 3.316, "c": 16.859}, "sites": [["Zr", "1a", 0, 0, 0], ["Ta", "1d", 0.5, 0.5, 0.5], ["Ta", "2h", 0.5, 0.5, 0.1143], ["Ta", "2h", 0.5, 0.5, 0.3039], ["Nb", "2g", 0, 0, 0.206], ["Nb", "2g", 0, 0, 0.4027]], "relaxed_in": "r²SCAN", "starting_structure": "a calculated one from the Alexandria database"}, "values": {"sites": {"Zr": {"Vzz_1e21_V_per_m2": -5.43, "asymmetry": 0.0, "isotope": "91Zr", "quadrupole_coupling_size_MHz": 23.1, "highest_NQR_line_MHz": 6.94}, "Ta1": {"Vzz_1e21_V_per_m2": 1.28, "asymmetry": 0.0, "isotope": "181Ta", "quadrupole_coupling_size_MHz": 98.1, "highest_NQR_line_MHz": 21.0}, "Ta2": {"Vzz_1e21_V_per_m2": 8.33, "asymmetry": 0.0, "isotope": "181Ta", "quadrupole_coupling_size_MHz": 639, "highest_NQR_line_MHz": 137}, "Ta3": {"Vzz_1e21_V_per_m2": -4.69, "asymmetry": 0.0, "isotope": "181Ta", "quadrupole_coupling_size_MHz": 360, "highest_NQR_line_MHz": 77.1}, "Nb1": {"Vzz_1e21_V_per_m2": 3.04, "asymmetry": 0.0, "Vzz_axis": "along c", "isotope": "93Nb", "quadrupole_coupling_size_MHz": 23.6, "highest_NQR_line_MHz": 3.93}, "Nb2": {"Vzz_1e21_V_per_m2": -0.52, "asymmetry": 0.0, "Vzz_axis": "along c", "isotope": "93Nb", "quadrupole_coupling_size_MHz": 4.04, "highest_NQR_line_MHz": 0.674}}}, "ground_state": {"method": "r²SCAN", "program": "dft", "energy_above_hull_meV_per_atom": 49, "magnetic_order": "none"}, "notes_on_the_results": {"notes": ["At Nb2, a coarser mesh of k-points changes the gradient by 12%.", "By Löwdin's projections, Nb1's d orbitals hold 4.46 electrons, and dxy + dx²−y² − (dxz + dyz)/2 − dz² is +0.04, with z along the axis of Vzz; Nb2's d orbitals hold 4.40 electrons, and dxy + dx²−y² − (dxz + dyz)/2 − dz² is −0.02, with z along the axis of Vzz. These counts move charge from anions to cations, so they compare only between sites with like neighbours, and to about 0.03 electron. A positive imbalance makes Vzz more positive, but uneven p orbitals, which aren't counted, often outweigh it.", "At Zr, Ta1, Ta2 and Ta3, a coarser mesh of k-points may change the gradient by up to a quarter, or by 0.04 × 10²¹ V/m² where it is small."]}, "run_times": {"this_property": ["r²SCAN single point with electric field gradients (10 atoms, 2,166 k-points): 16 s on 16 vCPUs (AMD EPYC).", "r²SCAN single point with electric field gradients (10 atoms, 1,024 k-points): 52 s on 4 vCPUs (AMD EPYC).", "r²SCAN single point (10 atoms, 484 k-points): 25 s on 4 vCPUs (AMD EPYC).", "Together these used 9.4 vCPU-minutes."]}}